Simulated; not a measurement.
{"formula": "SrIn2Cl4", "space_group": "C2/m", "property": "refractive index and optical absorption", "method": {"name": "r²SCAN+rVV10 by independent particles, moved to HSE06's gap, without excitons, local fields, phonons or spin–orbit coupling", "program": "dft", "known_error": "In our tests on 54 crystals with direct gaps over 1.2 eV, it missed the refractive index measured below the gap by 3% on average, while Abbe numbers were about a quarter too high, and absorption near the edge was often only half the measured."}, "notes": ["Local fields would lower the index and the absorption most for light polarised perpendicular to its layers. In our tests on four layered semiconductors, that index less the one within the layers was 0.2 to 0.6 too high, so a large birefringence may be half the real one, and a small one many times too small or of the wrong sign.", "The onsets share the error of HSE06's gap. In our tests on 31 oxides and halides of Zn, Cd, Ga, In, Ge, Sn or Sb, HSE06's gap was nearly always narrower than the measured one, by 0.55 eV on average.", "Coordinates of k are in the reciprocal axes of the conventional cell.", "The remaining notes are on the crystal's structure and ground state.", "The gap of a halide in r²SCAN+rVV10 is typically 25 to 35% too narrow, by our tests."], "structure": {"cell": {"a": 14.768, "b": 4.236, "c": 8.093, "beta": 117.23}, "sites": [["Sr", "2a", 0, 0, 0], ["In", "4i", 0.1348, 0, 0.5772], ["Cl", "4i", 0.2087, 0, 0.2839], ["Cl", "4i", 0.4699, 0, 0.2112]], "relaxed_in": "r²SCAN+rVV10", "starting_structure": "a calculated one from the Alexandria database"}, "values": {"refractive_index_at_long_wavelengths": 1.94, "electronic_permittivity": 3.78, "refractive_index_at_589_nm": 2.03, "refractive_index_at_589_nm_by_polarisation": {"at 11° from c": 1.97, "along b": 2.0, "at 16° from a": 2.11}, "birefringence_at_long_wavelengths": 0.108, "birefringence_at_589_nm": 0.144, "abbe_number": 16, "onset_of_direct_absorption_at_1_per_μm_eV": 3.74, "onset_above_band_gap_eV": 0.42, "onset_of_direct_absorption_at_10_per_μm_eV": 4.17, "direct_absorption_at_589_nm_per_μm": 0, "efficiency_of_an_ideal_solar_cell_0.5_μm_thick_by_direct_absorption_percent": 0.5}, "ground_state": {"method": "r²SCAN+rVV10", "program": "dft", "energy_above_hull_meV_per_atom": 83, "magnetic_order": "none"}, "notes_on_the_results": {"notes": ["Every transition is moved up by 0.53 eV, which makes the least direct gap 3.53 eV, as in HSE06. The band gap in HSE06 is 3.32 eV, and without phonons nothing is absorbed between the two.", "The transition across r²SCAN+rVV10's least direct gap, at the zone-boundary point k = (0, 0, 0.5), is forbidden or nearly so: its Kane energy 2|p|²/m is under 0.01 eV. The first transition at that point whose mean Kane energy is 1 eV or more lies 0.69 eV higher.", "Some polarisation reaches 1 per μm at 3.61 eV, and at 4.24 eV all of them do, a spread of 0.63 eV. The first polarisation lies nearly perpendicular to the bc plane and the last along b, 90° apart.", "Up to 11 eV, the mean ε₂, smoothed by 0.1 eV, has peaks of 5.5 at 4.9 eV, 4.8 at 5.4 eV and 4.6 at 6.8 eV.", "The remaining notes are on the crystal's structure and ground state.", "The crystal's relaxation began in space group P-1 with 7 atoms in the primitive cell, and ended within 0.03 Å of the higher symmetry of space group C2/m."]}, "run_times": {"this_property": ["HSE06 single point with band energies (7 atoms, 48 k-points, bands at 4 k-points): 14 s on 16 vCPUs (Intel Xeon).", "r²SCAN+rVV10 single point with independent-particle optics (7 atoms, 96 k-points, 48-point k-mesh for the optics, 77 bands, k·p interpolation between the k-points): 34 s on 4 vCPUs (AMD EPYC).", "r²SCAN+rVV10 single point with independent-particle optics (7 atoms, 96 k-points, 1 k-point for the optics, 22 empty bands): 21 s on 4 vCPUs (AMD EPYC).", "Together these used 7.4 vCPU-minutes."]}}